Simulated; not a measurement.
{"material": "Cu(111) on NaTaO₃(001) (orthorhombic perovskite structure)", "family": "metal films on oxides and halides", "design": {"metal": "Cu(111)", "substrate": "NaTaO3(001)"}, "interface": "Cu(111) on NaTaO₃(001) (orthorhombic perovskite structure)", "metal_structure": "fcc", "model": "A clean film on a clean face, at 0 K. It is strained to a common cell with at least six of its atoms to a layer, and never to a smaller one or a multiple of that, even where the two lattices match, so it usually meets the face at many different sites. The work of adhesion is the work to part them, or twice the metal's surface energy if that is less. The contact angle follows from it by the Young–Dupré equation.", "method": "r²SCAN+rVV10 with PAW at 450 eV, in the DFT code. The learned potential PET-MAD searched for the face's reconstruction and the film's placing, and DFT relaxed the lowest that it found, with the ceramic's lower half held and the film's outer layers rigid. There is no dipole correction. Each material's crystal and surface energy, and an insulator's band edges, were calculated once beforehand, and aren't among this design's timed runs.", "check_against_measurements": {"summary": "The work of adhesion was compared with published wetting, mostly read at second hand (Harding 1970, Ogino 1973, Li 1992, Gladkikh 2015, and others). Nearly all is of liquid drops, whose works were divided by 0.78, the median ratio of the liquids' measured tensions to the calculated surface energies. On 46 pairs, changes were 0.73 J/m² off, against 0.84 for predicting none, but changes of substrate alone were no better than predicting none, and Fe, Co and Ni on silica came out about 1 J/m² too low. So the least change is supported only for a change of metal. A single contact angle, fitted to all pairs, does better, at 0.60. Pairs that reacted in the laboratory were left out, though some are allowed here, such as Ti on MgO. The angle was not scored, and the height and the barrier are unchecked. Three pairs that were found later, on Y₂O₃ and BaTiO₃, were missed by 0.4 to 0.6 J/m², and leave those figures nearly as they are. Only 16 of the listed crystals were compared, so the rest are unchecked, as are films of Sb, Bi and compounds.", "properties": {"work of adhesion": {"bar": "missed, with an error in a change of 0.73 J/m² where at most 0.45 was allowed, and 73% of signs right where 80% were needed", "least_change_taken_as_resolved": "0.8 J/m²"}}, "failed": {"a work of adhesion's change between two substrates": "an error in a change of 0.68 J/m², against a bar of 0.45 and 0.60 for predicting no change"}}, "known_limit": "The work to part is the strained film's, while the metal's surface energy is the unstrained one. The contact angle, the cap on the work of adhesion and any interface energy therefore mix the two, and may be biased where the strain changes the film's area by over 5%, as it does in this cell. The size of that bias wasn't calculated.", "warnings": ["A barrier below about 1 eV may be no barrier at all, since r²SCAN's Fermi level stops near its own conduction edge, which lies up to 0.8 eV below HSE06's.", "There is no Hubbard U, and no spin unless the metal is a magnet, so electrons that pass to the oxide's cations are poorly described."], "work_of_adhesion_J_per_m2": 0.85, "work_to_part_J_per_m2": 0.85, "work_to_part_before_sides_relax_J_per_m2": 1.03, "work_to_part_by_PET_MAD_J_per_m2": 0.58, "given_back_as_sides_relax_J_per_m2": {"film": 0.04, "ceramic": 0.15}, "contact_angle_degrees": 123, "metal_surface_energy_J_per_m2": 1.85, "ceramic_surface_energy_mean_of_both_faces_J_per_m2": 1.4, "first_layer_above_highest_ceramic_atom_angstrom": 1.84, "first_layer_to_nearest_ceramic_atom": {"Cu–O": {"least_angstrom": 1.99, "mean_angstrom": 2.66, "film_atoms": 22, "film_atoms_near_the_least": 6, "near_means_within_angstrom": 0.35}, "Cu–Na": {"least_angstrom": 2.81, "mean_angstrom": 3.36, "film_atoms": 22, "film_atoms_near_the_least": 8, "near_means_within_angstrom": 0.35}, "Cu–Ta": {"least_angstrom": 3.08, "mean_angstrom": 3.55, "film_atoms": 22, "film_atoms_near_the_least": 12, "near_means_within_angstrom": 0.35}}, "in_the_top_angstrom_of_a_cell_of_the_bare_face": "4 O and 2 Na", "area_angstrom2": 127.8, "film_principal_strains": [0.0597, -0.0012], "angle_as_laid_between_film_shortest_in_plane_bond_and_face_shortest_repeat_degrees": 8.0, "k_mesh": [3, 2, 1], "electron_barrier_with_HSE06_edges_eV": 0.28, "ceramic_HSE06_gap_on_its_mesh_eV": 4.28, "barrier_range_over_the_middle_atoms_eV": 0.37, "barrier_definition": "The bulk's HSE06 conduction edge, lined up on the electrostatic potential at the slab's middle atoms, less the slab's r²SCAN+rVV10 Fermi level. The range is the span of those atoms' line-ups. That span is between single sites of a thin, relaxed slab, and isn't the mean's error. In 173 test designs the innermost atoms alone moved the mean by at most about 0.25 eV.", "bulk_HSE06_and_r2SCAN_edges_seconds_on_16_CPUs": 293, "crystals": ["NaTaO₃ is indexed in Pnma, with a = 5.504 Å, b = 7.742 Å, c = 5.435 Å, as DFT relaxed it. It started from the Crystallography Open Database's entry 2310716, which PET-MAD relaxed first."], "structure_relaxed_by_PET_MAD": {"cell_angstrom": [[5.504, 7.742, 0.0], [-11.008, 7.742, 0.0], [0.0, 0.0, 29.279]], "elements": ["O", "O", "O", "O", "O", "O", "O", "O", "O", "Na", "Na", "Na", "Ta", "Ta", "Ta", "Ta", "Ta", "Ta", "Na", "Na", "Na", "O", "O", "O", "O", "O", "O", "O", "O", "O", "O", "O", "O", "O", "O", "O", "O", "O", "O", "Na", "Na", "Na", "Ta", "Ta", "Ta", "Ta", "Ta", "Ta", "Na", "Na", "Na", "O", "O", "O", "O", "O", "O", "O", "O", "O", "O", "O", "O", "O", "O", "O", "O", "O", "O", "Na", "Na", "Na", "Ta", "Ta", "Ta", "Ta", "Ta", "Ta", "Na", "Na", "Na", "O", "O", "O", "O", "O", "O", "O", "O", "O", "O", "O", "O", "O", "O", "O", "O", "O", "O", "Na", "Na", "Na", "Ta", "Ta", "Ta", "Ta", "Ta", "Ta", "Na", "Na", "Na", "O", "O", "O", "O", "O", "O", "O", "O", "O", "Cu", "Cu", "Cu", "Cu", "Cu", "Cu", "Cu", "Cu", "Cu", "Cu", "Cu", "Cu", "Cu", "Cu", "Cu", "Cu", "Cu", "Cu", "Cu", "Cu", "Cu", "Cu", "Cu", "Cu", "Cu", "Cu", "Cu", "Cu", "Cu", "Cu", "Cu", "Cu", "Cu", "Cu", "Cu", "Cu", "Cu", "Cu", "Cu", "Cu", "Cu", "Cu", "Cu", "Cu", "Cu", "Cu", "Cu", "Cu", "Cu", "Cu", "Cu", "Cu", "Cu", "Cu", "Cu", "Cu", "Cu", "Cu", "Cu", "Cu", "Cu", "Cu", "Cu", "Cu", "Cu", "Cu", "Cu", "Cu", "Cu", "Cu", "Cu", "Cu", "Cu", "Cu", "Cu", "Cu", "Cu", "Cu", "Cu", "Cu", "Cu", "Cu", "Cu", "Cu", "Cu", "Cu", "Cu", "Cu"], "positions_angstrom": [[-3.833, 11.549, 5.5], [1.671, 3.806, 5.5], [-3.833, 3.806, 5.5], [-3.833, 7.81, 5.5], [-9.337, 7.81, 5.5], [1.671, 7.81, 5.5], [-5.712, 13.551, 6.092], [-0.208, 5.808, 6.092], [-5.712, 5.808, 6.092], [-2.622, 9.679, 6.284], [-8.126, 9.679, 6.284], [-2.622, 1.936, 6.284], [-5.284, 7.708, 6.546], [-10.788, 7.708, 6.546], [0.219, 7.708, 6.546], [-5.284, 11.651, 6.546], [0.219, 3.908, 6.546], [-5.284, 3.908, 6.546], [-8.124, 5.808, 6.002], [2.884, 5.808, 6.002], [-2.62, 5.808, 6.002], [-0.23, 9.679, 6.453], [-5.733, 9.679, 6.453], [-0.23, 1.937, 6.453], [-1.692, 11.791, 7.518], [-7.195, 11.791, 7.518], [-1.692, 4.049, 7.518], [-7.195, 7.566, 7.518], [3.812, 7.566, 7.518], [-1.692, 7.566, 7.518], [-4.457, 11.825, 8.182], [1.047, 4.083, 8.182], [-4.457, 4.083, 8.182], [-9.961, 7.533, 8.182], [1.047, 7.533, 8.182], [-4.457, 7.533, 8.182], [-2.891, 9.679, 8.829], [-8.395, 9.679, 8.829], [2.613, 9.679, 8.829], [-5.512, 5.808, 9.321], [-5.512, 13.55, 9.321], [-0.009, 5.808, 9.321], [-2.607, 7.759, 9.145], [-8.111, 7.759, 9.145], [2.897, 7.759, 9.145], [-2.607, 11.598, 9.145], [-8.111, 11.598, 9.145], [-2.607, 3.856, 9.145], [-5.249, 9.679, 9.333], [0.255, 1.936, 9.333], [0.255, 9.679, 9.333], [-8.199, 5.807, 9.508], [2.808, 5.807, 9.508], [-2.695, 5.807, 9.508], [-1.162, 11.324, 10.346], [-6.666, 11.324, 10.346], [-1.162, 3.581, 10.346], [-1.162, 8.032, 10.346], [-6.666, 8.032, 10.346], [4.342, 8.032, 10.346], [-3.908, 11.398, 10.867], [1.598, 3.643, 10.86], [-3.906, 3.652, 10.865], [-3.906, 7.964, 10.86], [-9.412, 7.97, 10.869], [1.601, 7.977, 10.87], [-5.538, 13.555, 11.686], [0.004, 5.816, 11.67], [-5.547, 5.807, 11.659], [-2.546, 9.679, 11.837], [-8.034, 9.683, 11.826], [-2.538, 1.943, 11.837], [-5.404, 7.757, 11.982], [-10.905, 7.766, 11.988], [0.096, 7.765, 11.977], [-5.407, 11.6, 11.984], [0.101, 3.861, 11.979], [-5.401, 3.863, 11.985], [-2.752, 13.54, 11.8], [2.746, 5.81, 11.808], [-2.797, 5.823, 11.79], [-0.148, 9.683, 12.313], [-5.642, 9.678, 12.311], [-0.167, 1.941, 12.308], [-1.755, 11.783, 12.992], [-7.269, 11.788, 12.995], [-1.77, 4.107, 12.961], [-7.285, 7.585, 12.957], [3.763, 7.561, 13.036], [-1.759, 7.539, 12.989], [-4.539, 11.794, 13.683], [0.977, 4.042, 13.668], [-4.526, 4.088, 13.678], [-10.044, 7.584, 13.696], [0.964, 7.582, 13.692], [-4.52, 7.52, 13.66], [-3.073, 9.671, 14.481], [-8.523, 9.684, 14.569], [2.476, 9.7, 14.479], [-5.441, 5.817, 15.048], [-5.456, 13.546, 14.986], [0.044, 5.799, 15.006], [-2.67, 7.735, 14.575], [-8.163, 7.725, 14.566], [2.787, 7.741, 14.579], [-2.686, 11.623, 14.568], [-8.184, 11.64, 14.584], [-2.653, 3.908, 14.56], [-5.431, 9.686, 14.823], [0.08, 1.911, 14.811], [0.088, 9.71, 14.794], [-2.919, 13.545, 14.914], [2.538, 5.821, 14.934], [-2.9, 5.816, 15.039], [-1.288, 11.402, 15.775], [-6.738, 11.535, 15.754], [-1.175, 3.705, 15.653], [-1.221, 7.972, 15.71], [-6.684, 7.846, 15.671], [4.12, 7.896, 15.905], [4.248, 11.438, 17.62], [3.232, 8.957, 17.631], [7.698, 14.205, 17.703], [6.761, 11.768, 17.722], [2.695, 13.55, 17.635], [1.725, 11.062, 17.7], [0.786, 8.597, 17.713], [5.263, 13.871, 17.84], [0.278, 13.198, 17.851], [-0.763, 10.8, 17.623], [3.756, 15.999, 17.613], [-1.246, 15.329, 17.628], [-2.277, 12.888, 17.708], [2.198, 18.127, 17.701], [1.264, 15.671, 17.709], [-2.796, 17.418, 17.716], [-3.78, 14.969, 17.718], [-4.715, 12.499, 17.75], [-0.23, 17.777, 17.79], [5.8, 9.33, 17.807], [-6.261, 14.637, 17.653], [-1.74, 19.851, 17.628], [5.344, 12.384, 19.727], [4.339, 9.981, 19.681], [3.359, 7.506, 19.693], [7.884, 12.772, 19.694], [3.848, 14.562, 19.696], [2.868, 12.096, 19.668], [1.88, 9.602, 19.689], [6.372, 14.903, 19.741], [1.386, 14.206, 19.735], [0.352, 11.678, 19.73], [-0.651, 9.288, 19.647], [-0.15, 16.282, 19.713], [-1.154, 13.874, 19.703], [-2.133, 11.377, 19.693], [2.391, 16.654, 19.686], [-1.643, 18.428, 19.71], [-2.629, 15.953, 19.699], [-3.636, 13.49, 19.724], [0.871, 18.768, 19.742], [-4.134, 18.064, 19.744], [-5.16, 15.57, 19.732], [-6.167, 13.156, 19.658], [6.479, 13.423, 21.723], [5.478, 10.96, 21.723], [4.477, 8.496, 21.723], [3.476, 6.033, 21.723], [4.978, 15.535, 21.723], [3.977, 13.072, 21.723], [2.976, 10.608, 21.723], [1.976, 8.145, 21.723], [2.476, 15.183, 21.723], [1.475, 12.72, 21.723], [0.474, 10.256, 21.723], [0.975, 17.295, 21.723], [-0.026, 14.831, 21.723], [-1.027, 12.368, 21.723], [-2.027, 9.904, 21.723], [-0.526, 19.406, 21.723], [-1.527, 16.943, 21.723], [-2.528, 14.479, 21.723], [-3.528, 12.016, 21.723], [-3.028, 19.054, 21.723], [-4.029, 16.591, 21.723], [-5.029, 14.127, 21.723], [4.144, 11.546, 23.779], [3.143, 9.083, 23.779], [7.646, 14.362, 23.779], [6.645, 11.898, 23.779], [2.643, 13.658, 23.779], [1.642, 11.195, 23.779], [0.641, 8.731, 23.779], [5.144, 14.01, 23.779], [0.141, 13.306, 23.779], [-0.86, 10.843, 23.779], [3.643, 16.122, 23.779], [-1.36, 15.418, 23.779], [-2.361, 12.954, 23.779], [2.142, 18.233, 23.779], [1.142, 15.77, 23.779], [-2.861, 17.529, 23.779], [-3.862, 15.066, 23.779], [-4.863, 12.602, 23.779], [-0.36, 17.881, 23.779], [5.645, 9.435, 23.779], [-6.364, 14.714, 23.779], [-1.86, 19.993, 23.779]]}, "structure_relaxed_by_DFT": {"cell_angstrom": [[5.504, 7.742, 0.0], [-11.008, 7.742, 0.0], [0.0, 0.0, 29.279]], "elements": ["O", "O", "O", "O", "O", "O", "O", "O", "O", "Na", "Na", "Na", "Ta", "Ta", "Ta", "Ta", "Ta", "Ta", "Na", "Na", "Na", "O", "O", "O", "O", "O", "O", "O", "O", "O", "O", "O", "O", "O", "O", "O", "O", "O", "O", "Na", "Na", "Na", "Ta", "Ta", "Ta", "Ta", "Ta", "Ta", "Na", "Na", "Na", "O", "O", "O", "O", "O", "O", "O", "O", "O", "O", "O", "O", "O", "O", "O", "O", "O", "O", "Na", "Na", "Na", "Ta", "Ta", "Ta", "Ta", "Ta", "Ta", "Na", "Na", "Na", "O", "O", "O", "O", "O", "O", "O", "O", "O", "O", "O", "O", "O", "O", "O", "O", "O", "O", "Na", "Na", "Na", "Ta", "Ta", "Ta", "Ta", "Ta", "Ta", "Na", "Na", "Na", "O", "O", "O", "O", "O", "O", "O", "O", "O", "Cu", "Cu", "Cu", "Cu", "Cu", "Cu", "Cu", "Cu", "Cu", "Cu", "Cu", "Cu", "Cu", "Cu", "Cu", "Cu", "Cu", "Cu", "Cu", "Cu", "Cu", "Cu", "Cu", "Cu", "Cu", "Cu", "Cu", "Cu", "Cu", "Cu", "Cu", "Cu", "Cu", "Cu", "Cu", "Cu", "Cu", "Cu", "Cu", "Cu", "Cu", "Cu", "Cu", "Cu", "Cu", "Cu", "Cu", "Cu", "Cu", "Cu", "Cu", "Cu", "Cu", "Cu", "Cu", "Cu", "Cu", "Cu", "Cu", "Cu", "Cu", "Cu", "Cu", "Cu", "Cu", "Cu", "Cu", "Cu", "Cu", "Cu", "Cu", "Cu", "Cu", "Cu", "Cu", "Cu", "Cu", "Cu", "Cu", "Cu", "Cu", "Cu", "Cu", "Cu", "Cu", "Cu", "Cu", "Cu"], "positions_angstrom": [[-3.833, 11.549, 5.5], [1.671, 3.806, 5.5], [-3.833, 3.806, 5.5], [-3.833, 7.81, 5.5], [-9.337, 7.81, 5.5], [1.671, 7.81, 5.5], [-5.712, 13.551, 6.092], [-0.208, 5.808, 6.092], [-5.712, 5.808, 6.092], [-2.622, 9.679, 6.284], [-8.126, 9.679, 6.284], [-2.622, 1.936, 6.284], [-5.284, 7.708, 6.546], [-10.788, 7.708, 6.546], [0.219, 7.708, 6.546], [-5.284, 11.651, 6.546], [0.219, 3.908, 6.546], [-5.284, 3.908, 6.546], [-8.124, 5.808, 6.002], [2.884, 5.808, 6.002], [-2.62, 5.808, 6.002], [-0.23, 9.679, 6.453], [-5.733, 9.679, 6.453], [-0.23, 1.937, 6.453], [-1.692, 11.791, 7.518], [-7.195, 11.791, 7.518], [-1.692, 4.049, 7.518], [-7.195, 7.566, 7.518], [3.812, 7.566, 7.518], [-1.692, 7.566, 7.518], [-4.457, 11.825, 8.182], [1.047, 4.083, 8.182], [-4.457, 4.083, 8.182], [-9.961, 7.533, 8.182], [1.047, 7.533, 8.182], [-4.457, 7.533, 8.182], [-2.891, 9.679, 8.829], [-8.395, 9.679, 8.829], [2.613, 9.679, 8.829], [-5.512, 5.808, 9.321], [-5.512, 13.55, 9.321], [-0.009, 5.808, 9.321], [-2.607, 7.759, 9.145], [-8.111, 7.759, 9.145], [2.897, 7.759, 9.145], [-2.607, 11.598, 9.145], [-8.111, 11.598, 9.145], [-2.607, 3.856, 9.145], [-5.249, 9.679, 9.333], [0.255, 1.936, 9.333], [0.255, 9.679, 9.333], [-8.199, 5.807, 9.508], [2.808, 5.807, 9.508], [-2.695, 5.807, 9.508], [-1.162, 11.324, 10.346], [-6.666, 11.324, 10.346], [-1.162, 3.581, 10.346], [-1.162, 8.032, 10.346], [-6.666, 8.032, 10.346], [4.342, 8.032, 10.346], [-3.905, 11.384, 10.827], [1.599, 3.633, 10.822], [-3.9, 3.64, 10.823], [-3.904, 7.974, 10.821], [-9.404, 7.981, 10.829], [1.604, 7.981, 10.829], [-5.502, 13.554, 11.645], [0.024, 5.811, 11.64], [-5.518, 5.806, 11.629], [-2.53, 9.676, 11.861], [-8.025, 9.682, 11.873], [-2.526, 1.944, 11.869], [-5.385, 7.749, 11.994], [-10.875, 7.756, 11.999], [0.119, 7.756, 11.989], [-5.384, 11.608, 11.994], [0.119, 3.863, 11.991], [-5.376, 3.868, 11.991], [-2.737, 13.554, 11.832], [2.762, 5.807, 11.831], [-2.769, 5.825, 11.83], [-0.12, 9.682, 12.291], [-5.613, 9.679, 12.304], [-0.138, 1.936, 12.297], [-1.707, 11.801, 12.972], [-7.211, 11.811, 13.0], [-1.713, 4.11, 12.972], [-7.222, 7.566, 12.968], [3.818, 7.531, 13.017], [-1.7, 7.53, 12.998], [-4.449, 11.816, 13.626], [1.069, 4.044, 13.613], [-4.434, 4.085, 13.617], [-9.936, 7.572, 13.632], [1.052, 7.575, 13.63], [-4.428, 7.504, 13.602], [-3.001, 9.673, 14.477], [-8.402, 9.687, 14.58], [2.578, 9.689, 14.478], [-5.354, 5.789, 14.966], [-5.338, 13.572, 14.95], [0.135, 5.809, 14.945], [-2.588, 7.742, 14.622], [-8.046, 7.726, 14.635], [2.893, 7.737, 14.611], [-2.585, 11.616, 14.594], [-8.093, 11.652, 14.633], [-2.556, 3.9, 14.621], [-5.337, 9.719, 14.769], [0.203, 1.894, 14.769], [0.214, 9.692, 14.74], [-2.817, 13.538, 14.948], [2.576, 5.827, 14.963], [-2.824, 5.814, 15.052], [-1.098, 11.38, 15.647], [-6.573, 11.595, 15.674], [-0.998, 3.719, 15.566], [-1.075, 7.965, 15.644], [-6.477, 7.83, 15.573], [4.339, 7.851, 15.773], [4.262, 11.443, 17.539], [3.232, 8.969, 17.569], [7.718, 14.214, 17.592], [6.788, 11.757, 17.615], [2.713, 13.545, 17.535], [1.754, 11.071, 17.597], [0.811, 8.587, 17.611], [5.276, 13.876, 17.747], [0.283, 13.195, 17.753], [-0.743, 10.802, 17.54], [3.764, 16.006, 17.533], [-1.23, 15.338, 17.549], [-2.275, 12.892, 17.622], [2.22, 18.128, 17.604], [1.294, 15.672, 17.608], [-2.788, 17.409, 17.601], [-3.746, 14.989, 17.607], [-4.698, 12.48, 17.66], [-0.215, 17.773, 17.7], [5.802, 9.33, 17.708], [-6.231, 14.633, 17.583], [-1.735, 19.852, 17.554], [5.365, 12.382, 19.617], [4.359, 9.968, 19.58], [3.374, 7.497, 19.587], [7.892, 12.774, 19.585], [3.862, 14.55, 19.592], [2.879, 12.091, 19.567], [1.883, 9.607, 19.6], [6.386, 14.903, 19.633], [1.395, 14.206, 19.627], [0.366, 11.68, 19.625], [-0.632, 9.281, 19.543], [-0.127, 16.28, 19.609], [-1.14, 13.86, 19.598], [-2.122, 11.376, 19.588], [2.402, 16.654, 19.586], [-1.631, 18.408, 19.603], [-2.615, 15.951, 19.595], [-3.631, 13.5, 19.62], [0.88, 18.766, 19.64], [-4.123, 18.062, 19.639], [-5.142, 15.575, 19.629], [-6.148, 13.144, 19.562], [6.488, 13.418, 21.602], [5.488, 10.954, 21.602], [4.487, 8.491, 21.602], [3.486, 6.027, 21.602], [4.987, 15.53, 21.602], [3.987, 13.066, 21.602], [2.986, 10.602, 21.602], [1.985, 8.139, 21.602], [2.486, 15.178, 21.602], [1.485, 12.714, 21.602], [0.484, 10.251, 21.602], [0.985, 17.289, 21.602], [-0.016, 14.826, 21.602], [-1.017, 12.362, 21.602], [-2.017, 9.899, 21.602], [-0.516, 19.401, 21.602], [-1.517, 16.937, 21.602], [-2.518, 14.474, 21.602], [-3.518, 12.01, 21.602], [-3.018, 19.049, 21.602], [-4.019, 16.585, 21.602], [-5.019, 14.122, 21.602], [4.154, 11.541, 23.658], [3.153, 9.078, 23.658], [7.656, 14.356, 23.658], [6.655, 11.893, 23.658], [2.652, 13.653, 23.658], [1.652, 11.189, 23.658], [0.651, 8.726, 23.658], [5.154, 14.004, 23.658], [0.151, 13.301, 23.658], [-0.85, 10.837, 23.658], [3.653, 16.116, 23.658], [-1.35, 15.412, 23.658], [-2.351, 12.949, 23.658], [2.152, 18.228, 23.658], [1.152, 15.764, 23.658], [-2.851, 17.524, 23.658], [-3.852, 15.06, 23.658], [-4.853, 12.597, 23.658], [-0.35, 17.876, 23.658], [5.655, 9.429, 23.658], [-6.354, 14.708, 23.658], [-1.851, 19.987, 23.658]]}, "run_times": ["search of a film's placings with PET-MAD (208 atoms): 201 s on 16 vCPUs (AMD EPYC).", "r²SCAN+rVV10 relaxation of a slab, 5 runs (88 to 208 atoms): 118 to 1,370 s each on 16 vCPUs (AMD EPYC, Intel Xeon).", "r²SCAN+rVV10 levels of a slab (208 atoms): 352 s on 16 vCPUs (AMD EPYC)."]}